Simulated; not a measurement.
{"formula": "Hf3Ni7P4", "space_group": "C2/m", "property": "relaxed structure and formation energy", "method": {"name": "r²SCAN", "program": "dft", "known_error": "On compounds other than oxides and halides in our tests, it missed measured formation enthalpies by 0.06 eV per atom and volumes by 1.6% on average. Its competing phases and elements may have used any of our builds. Put on one zero, their energies agreed within 0.13 meV per atom in nine of ten, but about one magnetic run in fifty ended in another state."}, "notes": ["A learned potential took the relaxation's first steps, and DFT finished it. No distortion of lower symmetry was looked for, except any that an order of spins or orbitals brings, so the crystal may be unstable against one.", "The values with spin–orbit coupling rest on a further run, with no atom moved. All the others leave it out.", "The hull is built from a list of measured and predicted phases of these elements, in the same method. Most of those were relaxed by a learned potential and then loosely by DFT, which in a few left the potential's cell as it was.", "In our tests the cohesive energies of 22 transition metals missed by 0.4 eV per atom on average, and a compound carries its elements' errors in proportion.", "The states at the Fermi level are averaged over about 0.1 eV.", "A label such as Hf1 counts that element's sites, in the structure's order.", "The formation energy is relative to hcp Hf, ferromagnetic fcc Ni and black P (measured enthalpies usually start from red P or else from white P, which lies higher).", "Our list of phases has no other structure of this formula, so none was compared."], "values": {"formation_energy_eV_per_atom": -0.933, "energy_above_hull_meV_per_atom": 0, "cohesive_energy_eV_per_atom": 5.59, "band_gap_eV": 0.0, "states_at_fermi_level_per_eV_per_atom": 0.4, "unenhanced_sommerfeld_coefficient_mJ_per_K2_per_mol_of_atoms": 0.94, "density_g_per_cm3": 10.1, "volume_Å3_per_atom": 12.57, "magnetic_order": "none", "formation_energy_with_spin_orbit_eV_per_atom": -0.931, "band_gap_with_spin_orbit_eV": 0.0, "states_at_fermi_level_with_spin_orbit_per_eV_per_atom": 0.4, "dimensions_of_bonding": 3, "is_polar": false, "nearest_neighbours_Å": {"Ni–P": 2.25, "Hf–P": 2.68}, "neighbours": {"Hf1": "6 P (2 at 2.68 and 4 at 2.73 Å), 10 Ni (2 at 2.97, 4 at 3.02 and 4 at 3.11 Å) and 4 Hf at 3.64 Å [HfP₆ octahedron, angles 84 to 96°]", "Hf2": "4 P (2 at 2.68 and 2 at 2.70 Å), 10 Ni at 2.71 to 2.87 Å and 3 Hf at 3.64 Å [2 more P at 3.41 to 3.50 Å]", "Ni1": "2 P at 2.26 Å (180° apart), 6 Ni (4 at 2.61 and 2 at 2.73 Å) and 4 Hf at 2.73 Å", "Ni2": "3 P (2 at 2.28 and 1 at 2.35 Å), 5 Ni (2 at 2.54, 2 at 2.62 and 1 at 2.73 Å) and 4 Hf (2 at 2.73, 1 at 2.74 and 1 at 2.97 Å) [1 more P at 3.13 Å]", "Ni3": "4 P (3 at 2.28 and 1 at 2.31 Å), 3 Ni (1 at 2.49 and 2 at 2.66 Å) and 5 Hf (2 at 2.80, 1 at 2.87 and 2 at 3.11 Å) [NiP₄ tetrahedron, angles 106 to 113°]", "Ni4": "3 P (1 at 2.25 and 2 at 2.27 Å), 5 Ni (1 at 2.49, 2 at 2.54 and 2 at 2.61 Å) and 4 Hf (1 at 2.71, 1 at 2.81 and 2 at 3.02 Å)", "P1": "6 Ni at 2.26 to 2.31 Å and 3 Hf (1 at 2.68 and 2 at 2.70 Å)", "P2": "5 Ni (1 at 2.25, 3 at 2.28 and 1 at 2.35 Å) and 4 Hf (2 at 2.68 and 2 at 2.73 Å)"}, "lowest_mixture_of_other_formulas": [{"formula": "HfNi4P2", "space_group": "P4_2/mnm", "share_of_atoms": 0.6, "formation_energy_eV_per_atom": -0.801, "structure_is_from": "the Materials Project"}, {"formula": "HfNiP", "space_group": "P-6m2", "share_of_atoms": 0.343, "formation_energy_eV_per_atom": -1.16, "structure_is_from": "Alexandria"}, {"formula": "HfNi3", "space_group": "R-3m", "share_of_atoms": 0.057, "formation_energy_eV_per_atom": -0.498, "structure_is_from": "the Materials Project"}], "energy_above_that_mixture_meV_per_atom": -26}, "structure": {"cell": {"a": 13.902, "b": 3.643, "c": 8.533, "beta": 125.47}, "sites": [["Hf", "2a", 0, 0, 0], ["Hf", "4i", 0.3208, 0, 0.3242], ["Ni", "2c", 0, 0, 0.5], ["Ni", "4i", 0.1669, 0, 0.4267], ["Ni", "4i", 0.3113, 0, 0.9788], ["Ni", "4i", 0.4894, 0, 0.7087], ["P", "4i", 0.1091, 0, 0.8246], ["P", "4i", 0.3403, 0, 0.7415]], "relaxed_in": "r²SCAN", "before_relaxation": {"source": "a calculated one from the Alexandria database", "space_group": "C2/m", "cell": {"a": 13.991, "b": 3.671, "c": 8.591, "beta": 125.44}, "sites": [["Hf", "2a", 0, 0, 0], ["Hf", "4i", 0.3202, 0, 0.3231], ["Ni", "2c", 0, 0, 0.5], ["Ni", "4i", 0.1666, 0, 0.4269], ["Ni", "4i", 0.3117, 0, 0.9785], ["Ni", "4i", 0.4893, 0, 0.709], ["P", "4i", 0.1094, 0, 0.8248], ["P", "4i", 0.3402, 0, 0.7418]]}}, "notes_on_the_results": {"notes": ["Through its 6 P, Hf1 shares edges with 4 Hf and 10 Ni, and corners with 8 Hf (Hf–P–Hf 138 to 144°) and 12 Ni. Through its 4 P, Hf2 shares edges with 3 Hf and 5 Ni, and corners with 4 Hf (Hf–P–Hf 138 to 144°) and 12 Ni. Through its 2 to 4 P, each Ni shares edges with 0 to 5 Hf and 0 to 3 Ni, and corners with 3 to 8 Hf and 8 to 13 Ni (Ni–P–Ni 68 to 152°).", "The relaxed crystal is itself among the listed phases, one from Alexandria.", "No lower state came from starting with parallel or opposed spins."]}, "run_times": {"relaxation_and_ground_state": ["The learned potential PET-OMat, first guess at the structure, which DFT may not use (14 atoms): 9 s on 4 vCPUs (AMD EPYC).", "r²SCAN single point, 3 runs (14 atoms): from 22 s (200 k-points, light settings) to 26 s (60 k-points, spin-polarised) on 4 vCPUs (AMD EPYC), summing to 70 s.", "r²SCAN single point, 9 runs: from 12 s (14 atoms, 200 k-points, spin-polarised, light settings) to 40 s (28 atoms, 96 k-points, spin-polarised, light settings) on 16 vCPUs (AMD EPYC), summing to 2.6 min.", "r²SCAN relaxation (14 atoms, 240 k-points, 5 steps): 17 s on 16 vCPUs (AMD EPYC).", "r²SCAN single point with band energies (14 atoms, 288 k-points, bands at 333 k-points): 29 s on 16 vCPUs (AMD EPYC).", "r²SCAN single point with density of states (14 atoms, 120 k-points, 960-point k-mesh for the density of states): 20 s on 16 vCPUs (AMD EPYC).", "r²SCAN+SOC single point with density of states (14 atoms, 120 k-points, 960-point k-mesh for the density of states): 75 s on 16 vCPUs (AMD EPYC).", "Together these used 85 vCPU-minutes."]}}